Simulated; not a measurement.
{"formula": "YCuAu4Ga2", "space_group": "R-3m", "property": "orbital make-up of the electronic states", "method": {"name": "r²SCAN, with Löwdin's projections of the states", "program": "our DFT code", "known_error": "In our tests on 61 crystals, our DFT code and VASP agreed within 0.05 eV on a centre and 1 point on a share nine times in ten, but another choice of orbitals often changes a share by 10 to 60% of itself, and typically moves a centre by 0.1 eV, or by 0.3 for an early metal's d and 0.7 for a metal's p."}, "notes": ["Our DFT code projects the states on free atoms' orbitals, made orthogonal by Löwdin's method, and our own script averages over energy, so counts and shares are approximate.", "A shell's centre is the mean energy of the middle 80% of its filled states, over all its element's atoms, and its marks are the means around their 10% and 90% points. Its count includes its share of the bonds, so a formally empty shell has one too.", "Energies are from the Fermi level, and states are counted down to −12 eV, or −17 for Y 4d, Ga 4s and Ga 4p. A shell may have gaps between its marks, so its centre is a mean and needn't be a level. Weight in a distant band can pull a mark far out, and the centre too.", "Densities of states are of both spins, and are converged to about 5%, except beside narrow peaks and in dips. Those at the Fermi level are averaged over about 0.1 eV, so beside a steep edge they take in its tail.", "The rest of the states lies in shells that aren't named, such as most elements' outer s, or in no orbital, as between the atoms. Most metals' empty p shells aren't projected on, so their neighbours' counts and shares take in part of that weight.", "The d shell of Y is wide enough to take in part of the neighbours' states, so its weight in the filled states and at the Fermi level can be too high.", "These states are calculated without spin–orbit coupling, which would split Au 5d."], "structure": {"cell": {"a": 4.39, "c": 25.969}, "sites": [["Y", "3a", 0, 0, 0], ["Cu", "3b", 0, 0, 0.5], ["Au", "6c", 0, 0, 0.1348], ["Au", "6c", 0, 0, 0.3968], ["Ga", "6c", 0, 0, 0.2435]], "relaxed_in": "r²SCAN", "starting_structure": "a calculated one from the Alexandria database"}, "values": {"filled_shells": {"Y 4d": {"electrons_per_atom": 2.0, "centre_eV": -2.7, "lower_mark_eV": -6.6, "upper_mark_eV": -0.4}, "Cu 3d": {"electrons_per_atom": 9.8, "centre_eV": -2.58, "lower_mark_eV": -4.7, "upper_mark_eV": -1.8}, "Au 5d": {"electrons_per_atom": 9.6, "centre_eV": -5.08, "lower_mark_eV": -6.4, "upper_mark_eV": -3.3}, "Ga 4s": {"electrons_per_atom": 1.4, "centre_eV": -6.76, "lower_mark_eV": -9.4, "upper_mark_eV": -1.3}, "Ga 4p": {"electrons_per_atom": 2.5, "centre_eV": -3.8, "lower_mark_eV": -7.2, "upper_mark_eV": -0.6}}, "states_at_the_fermi_level_per_eV_per_atom": 0.32, "mean_states_per_eV_per_atom_in_ranges_from_the_fermi_level": {"−1.5 to 0 eV": 0.38, "−0.3 to 0 eV": 0.33, "0 to 0.3 eV": 0.31, "0 to 1.5 eV": 0.34}, "shares_at_the_fermi_level_percent": {"Ga 4p": 32, "Y 4d": 21, "Au 5d": 14, "Ga 4s": 7, "Cu 3d": 4, "the rest": 22}, "states_at_the_fermi_level_per_eV_per_atom_of_its_element": {"Y 4d": 0.55, "Cu 3d": 0.099, "Au 5d": 0.087, "Ga 4s": 0.093, "Ga 4p": 0.4}}, "ground_state": {"method": "r²SCAN", "program": "our DFT code", "energy_above_hull_meV_per_atom": 60, "magnetic_order": "none"}, "notes_on_the_results": {"notes": ["Within 1.5 eV of the Fermi level the density of states, per eV and atom and averaged over about 0.1 eV, is highest (0.47) at the lower end of that range. Within 1.5 eV of the Fermi level it is lowest (0.29) at the upper end of that range."]}, "run_times": {"this_property": ["Our DFT code, r²SCAN single point with density of states (8 atoms, 10×10×10 k-mesh, 18×18×18 k-mesh for the density of states): 36 s on 16 vCPUs (AMD EPYC)."]}}